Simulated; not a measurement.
{"formula": "OsO3F2", "space_group": "P2_1/c", "property": "electronic permittivity and Born charges", "method": {"name": "HSE06 perturbation theory, with the ions held, on the structure from r²SCAN+rVV10", "program": "dft", "known_error": "In our tests of HSE06 on 19 crystals without moments, the electronic permittivity was typically 2% from the measured one, and at worst 35% too low."}, "notes": ["The indices and the reflectance, at normal incidence, hold well below the gap and above the vibrations, and the polarisability is by Clausius and Mossotti's relation. A single permittivity is a mean over directions, and the single index and the reflectance follow from the mean electronic permittivity. The principal indices are listed lowest first, and the birefringence is their spread.", "Tensors have x along a and y in the plane of a and b, and a Born tensor is that of the atom at its site's listed position, with a row for each direction of the field. An element's sites are numbered in the structure's order.", "The structure's stability wasn't tested in HSE06.", "The values leave out spin–orbit coupling.", "The remaining notes are on the crystal's structure and ground state.", "The gap in r²SCAN+rVV10 is typically 20 to 30% too narrow, by our tests."], "structure": {"cell": {"a": 5.323, "b": 4.856, "c": 11.942, "beta": 98.97}, "sites": [["Os", "4e", 0.1982, 0.2219, 0.3664], ["O", "4e", 0.2453, 0.096, 0.9878], ["O", "4e", 0.3401, 0.581, 0.9044], ["O", "4e", 0.4033, 0.1305, 0.7903], ["F", "4e", 0.0481, 0.043, 0.2082], ["F", "4e", 0.1305, 0.6069, 0.1134]], "relaxed_in": "r²SCAN+rVV10", "starting_structure": "a calculated one from the Materials Project"}, "values": {"electronic_permittivity": 3.1, "refractive_index": 1.76, "principal_refractive_indices": [1.683, 1.775, 1.819], "birefringence": 0.135, "reflectance_below_the_gap": 0.076, "electronic_polarisability_Å3_per_formula_unit": 7.49, "electronic_permittivity_tensor": [[2.88, 0, -0.11], [0, 3.31, 0], [-0.11, 0, 3.11]], "born_charges_e": [{"site": "Os", "mean": 4.55, "tensor": [[3.89, -0.07, -0.21], [-0.16, 5.17, 0.28], [-0.16, -0.24, 4.59]]}, {"site": "O1", "mean": -0.77, "tensor": [[-0.27, -0.1, 0.17], [-0.13, -0.78, 0.73], [0.12, 0.66, -1.25]]}, {"site": "O2", "mean": -0.79, "tensor": [[-0.42, -0.43, -0.11], [-0.42, -1.63, -0.28], [-0.17, -0.36, -0.33]]}, {"site": "O3", "mean": -0.73, "tensor": [[-0.87, 0.41, 0.5], [0.43, -0.54, -0.36], [0.51, -0.39, -0.77]]}, {"site": "F1", "mean": -1.33, "tensor": [[-0.78, -0.53, -0.56], [-0.63, -1.6, -0.99], [-0.59, -0.95, -1.59]]}, {"site": "F2", "mean": -0.94, "tensor": [[-1.55, 0.36, 0.22], [0.45, -0.61, -0.06], [0.28, -0.12, -0.65]]}]}, "ground_state": {"method": "r²SCAN+rVV10", "program": "dft", "energy_above_hull_meV_per_atom": 0, "magnetic_order": "none"}, "run_times": {"this_property": ["HSE06 single point (24 atoms, 18 k-points): 15 s on 16 vCPUs (AMD EPYC).", "HSE06 DFPT permittivity and Born charges with their ground state (24 atoms, 18 k-points, further k-points of its own for the field's response): 2.1 min on 16 vCPUs (Intel Xeon).", "Together these used 38 vCPU-minutes."]}}